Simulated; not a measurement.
{"formula": "Cr2N", "space_group": "P2/c", "property": "magnetic ground state among collinear orders", "method": {"name": "r²SCAN", "program": "dft", "known_error": "On metals of V to Ni other than oxides and halides in our tests, it told rightly whether a magnet has a net moment or is an antiferromagnet in 82 of 96, made strong magnets' net moments 14% too large on average, and gave moments to 13 of 22 that have no magnetic order. Its competing phases and elements may have used any of our builds. Put on one zero, their energies agreed within 0.13 meV per atom in nine of ten, but about one magnetic run in fifty ended in another state."}, "notes": ["The moments are spins alone, and a site's is that within a sphere whose radius is about 0.4 of its atom's shortest bond.", "Plain r²SCAN's moments in the antiferromagnetic metals that we tested were about right where the measured ones are large, but 1 to 2 μB too high where those are about 2 μB or less. Plain r²SCAN also gives moments, small or large, to many metals that have no magnetic order.", "r²SCAN puts the magnetic metals Cr, Fe and Co too low in energy beside many of their compounds, so this crystal's energy above the hull may be too high."], "caution": "Some of these results are doubtful; see the notes after them.", "values": {"magnetic_order": "antiferromagnetic", "kind_of_order_is_decided_in_this_method": true, "net_moment_μB_per_formula_unit": 0.0, "site_moments_μB": {"Cr": [2.23, -2.23]}}, "structure": {"cell": {"a": 4.591, "b": 2.857, "c": 4.899, "beta": 90.82}, "sites": [["Cr", "4g", 0.2554, 0.2347, 0.0804], ["N", "2e", 0, 0.7428, 0.25]], "relaxed_in": "r²SCAN", "starting_structure": "a calculated one from the Alexandria database"}, "ground_state": {"method": "r²SCAN", "program": "dft", "energy_above_hull_meV_per_atom": 127}, "notes_on_the_results": {"notes": ["By their coarse meshes of k-points, the list's energies can be several meV off.", "The crystal's relaxation began in space group R-3m with 3 atoms in the primitive cell, and didn't keep that symmetry.", "Spins are opposed in all of the Cr–Cr pairs at 2.74 Å and in all at 2.77 Å. The pairs that N bridges at over 140° are Cr–N–Cr at 3.97 Å (176°), all opposed; and Cr–N–Cr at 4.07 Å (179°), all parallel.", "This is the lowest state found from 31 collinear starts. The list's distances and energies, per Cr, are from rougher runs with fewer k-points, on one structure from earlier in the search, far from the final one. With the two compared states relaxed and with the full k-points, this state lies 359 meV per Cr below the state without moments. The list leaves out further states, from −288 up.", "By our own fit to the orders' energies, the couplings compete. So a non-collinear order, which this search leaves out, may be lower.", "The ground state's bands, in r²SCAN, touch or overlap only slightly, and that functional can close a real gap."]}}